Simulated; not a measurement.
{"formula": "Mg3IrIn3", "space_group": "P6_3/mmc", "property": "optical response and colour of a metal", "method": {"name": "r²SCAN", "program": "dft", "known_error": "In our tests on 21 metals, its reflectance near 633 nm missed the measured one by 4 percentage points in the median, but by 19 to 28 in copper, TiN and AuAl₂, and in an earlier test by 38 in VN."}, "notes": ["The spectrum is that of independent particles, without local fields or spin–orbit coupling. The free electrons' damping isn't calculated, but taken as 0.1 eV. The transitions between bands are smeared by 0.1 eV, and their lifetimes, which would smooth peaks and dips, are left out.", "A reflectance is a flat surface's at normal incidence, and the colour is that of its mirror reflection in daylight. They and ε are means over polarisations. The film is free-standing and has that mean ε, and the sunlight is AM1.5G. The sphere is far smaller than the wavelength, and a value for a range is a mean over photon energy. The dip is the lowest clear local minimum from 390 to 750 nm, and its place is only rough.", "The lowest plasmon is taken as the first energy at which ε₁ rises through zero with an ε₂ under 2, or under 5 if that zero is sharp. The strongest peak of energy loss can lie far higher. Over 8 eV ε₁ often grazes zero, so the plasmon can be many eV wide, and another zero could have counted. Its energy hasn't been tested against measurement."], "values": {"unscreened_plasma_energy_of_free_electrons_eV": 4.77, "least_unscreened_plasma_energy_over_polarisations_eV": 4.27, "polarisation_of_plasmon_and_onset": "along c", "lowest_plasmon_eV": 12.34, "interband_onset_eV": null, "reflectance_percent": {"450 nm": 63, "550 nm": 62, "633 nm": 65, "650 nm": 65}, "permittivity_at_633_nm": {"ε1": -10, "ε2": 26}, "dip_in_reflectance": {"wavelength_nm": 520, "reflectance_percent": 62}, "interband_ε2": {"0.5 eV": 61, "0.75 eV": 49, "1 eV": 41, "1.25 eV": 37, "1.5 eV": 32, "2 eV": 25, "3 eV": 14, "5 eV": 5.9}, "plasmonic_quality_−ε1/ε2_at_633_nm": 0.39, "colour_CIELAB": {"L*": 84, "a*": 2, "b*": 0, "C*": 2}, "sunlight_absorbed_by_an_opaque_piece_percent": 33, "daylight_through_a_10_nm_film_percent": 19, "width_of_hyperbolic_range_eV": 0.0, "absorption_of_a_small_sphere_in_water_um2_per_um3": {"400 to 700 nm": 13, "700 to 1350 nm": 4.1}, "mean_interband_ε2_from_800_to_2500_nm": 43}, "structure": {"cell": {"a": 8.668, "c": 4.454}, "sites": [["Mg", "6h", 0.5571, 0.1142, 0.25], ["Ir", "2c", "1/3", "2/3", 0.25], ["In", "6h", 0.1489, 0.2978, 0.25]], "relaxed_in": "r²SCAN", "starting_structure": "a calculated one from the Alexandria database"}, "ground_state": {"method": "r²SCAN", "program": "dft", "energy_above_hull_meV_per_atom": 20, "magnetic_order": "none"}, "notes_on_the_results": {"notes": ["The free electrons' plasma energy is 4.77 eV (4.3 across c and 5.6 along c). The plasmon is given for light polarised along c, where the crystal conducts best. With the transitions between bands, the lowest plasmon lies at 12.34 eV, where that polarisation's ε₁ rises through zero and ε₂, with the free electrons' part, is 0.55.", "For light polarised along c, the ε₂ of the transitions between bands is already over 1 at 0.3 eV, the lowest energy that is looked at, so no onset is given. A clear window, in which it stays under 1 just above the plasmon, is looked for only where the plasmon lies under 5 eV.", "At 633 nm, depending on the polarisation, it reflects 68% across c and 60% along c, a contrast of 8 points.", "The absorption of a small sphere of it in water has no strong, clear peak between 0.5 and 5 eV, but rises to 83 μm² per μm³ by 5 eV. The sphere's plasmon needs ε₁ near −3.5 and a small ε₂."]}, "run_times": {"this_property": ["r²SCAN single point with independent-particle optics (14 atoms, 250 k-points, 181 bands, k·p interpolation between the k-points): 1.8 min on 4 vCPUs (AMD EPYC)."]}}